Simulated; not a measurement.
{"material": "amorphous Hf₈₃Pb₁₂Si₅ oxide", "nominal_atomic_percent": {"Hf": 28.82, "O": 65.28, "Pb": 4.17, "Si": 1.74}, "how_its_cells_were_made": "The learned potential PET-MAD-S 1.6 cooled 6 melts of about 101 atoms (starting temperature 4300 to 4500 K) at 95 to 99 K/ps, with its pressure corrected to DFT's, to 45% of their starting temperature, and then to 300 K in a few ps. VASP, in r²SCAN+rVV10 without spin, then relaxed each glass's atoms and volume at 0 K. Springs kept the hot anions from pairing. So fast a quench leaves more disorder than a real glass has, and the composition may really crystallise or unmix.", "cell": "Number 3 of 6. One cell's values scatter about the glass's.", "atoms_in_the_cell": {"Hf": 29, "O": 65, "Pb": 5, "Si": 1}, "structure": {"method": "A learned potential's quench, last relaxed in r²SCAN+rVV10 by our DFT code.", "cubic_cell_side_angstrom": 11.001, "positions_angstrom": {"Hf": [[6.93, 10.14, 0.84], [0.76, 0.91, 8.16], [2.69, 9.05, 6.02], [4.45, 6.77, 7.95], [1.3, 5.62, 2.13], [8.4, 4.14, 4.78], [10.39, 9.82, 5.55], [9.81, 5.14, 0.01], [8.76, 2.01, 0.33], [1.09, 2.52, 0.43], [10.66, 6.48, 5.11], [0.35, 2.16, 3.55], [7.23, 5.33, 7.67], [8.73, 10.51, 8.45], [2.99, 1.2, 5.88], [8.33, 1.26, 5.71], [7.13, 2.35, 8.62], [2.34, 4.6, 5.64], [7.25, 7.77, 9.66], [5.33, 3.2, 4.06], [10.85, 9.94, 10.69], [1.82, 10.39, 2.65], [5.13, 10.43, 8.44], [3.94, 3.04, 8.51], [3.09, 5.12, 10.57], [9.4, 10.8, 2.5], [4.92, 6.37, 4.72], [10.11, 4.19, 7.76], [4.43, 7.94, 1.42]], "O": [[9.79, 8.13, 4.32], [4.52, 1.47, 4.59], [3.7, 9.95, 9.78], [6.89, 2.35, 10.65], [0.86, 8.28, 5.7], [7.17, 0.57, 7.3], [0.19, 0.07, 3.9], [2.83, 10.47, 4.4], [1.37, 5.87, 4.14], [5.87, 6.36, 6.52], [0.55, 5.14, 6.5], [1.22, 4.79, 0.2], [8.25, 6.96, 8.14], [1.4, 10.76, 6.48], [6.56, 4.95, 4.41], [6.95, 10.17, 9.68], [9.73, 5.26, 3.81], [7.61, 0.79, 1.86], [8.89, 1.43, 9.2], [10.22, 1.62, 1.88], [5.42, 3.17, 2.18], [1.92, 1.23, 1.98], [9.15, 10.91, 0.23], [3.65, 7.28, 10.18], [3.6, 3.23, 6.49], [0.08, 9.79, 1.71], [8.32, 4.17, 9.01], [3.87, 4.69, 4.2], [0.35, 2.77, 7.87], [5.62, 8.48, 8.28], [9.01, 5.46, 6.26], [8.29, 6.45, 10.89], [4.26, 8.31, 5.04], [0.83, 0.74, 10.33], [4.15, 10.53, 6.7], [2.74, 8.85, 1.89], [10.38, 3.1, 10.65], [6.02, 6.1, 9.16], [9.73, 2.55, 4.59], [2.72, 1.41, 7.94], [10.61, 6.4, 1.45], [1.33, 8.6, 10.19], [1.7, 2.57, 4.98], [10.76, 10.22, 8.65], [2.58, 2.94, 10.18], [8.73, 10.74, 4.46], [1.0, 3.65, 2.35], [6.15, 8.19, 0.34], [3.33, 6.27, 6.21], [9.02, 9.26, 6.88], [4.7, 3.94, 10.57], [8.23, 9.22, 1.98], [3.18, 6.08, 1.43], [2.85, 8.26, 7.98], [5.21, 1.45, 8.92], [3.33, 5.11, 8.57], [5.37, 7.14, 2.92], [8.53, 3.96, 1.14], [5.85, 3.74, 7.86], [7.14, 2.42, 4.53], [10.59, 5.5, 9.17], [9.95, 0.64, 6.75], [9.17, 8.8, 9.8], [5.23, 9.95, 1.93], [8.35, 3.14, 6.75]], "Pb": [[5.44, 10.23, 4.24], [4.8, 1.81, 0.55], [6.46, 4.89, 0.84], [10.45, 7.62, 8.25], [8.48, 7.06, 2.53]], "Si": [[2.81, 8.6, 9.6]]}}, "density": {"method": "The volume that VASP's r²SCAN+rVV10 gave after the learned potential's quench.", "known_error": "It was 4% from the measured density (root mean square) in 45 oxide glasses and dense films.", "g_per_cm3": 9.08}, "thermal_conductivity": {"method": "Calculated by the harmonic theory of Allen and Feldman, in r²SCAN+rVV10 without spin, by our plane-wave PAW DFT code. That relaxed the cell's atoms again at its volume, to 0.003 eV/Å, and found its force constants by perturbation theory, at 500 eV and Γ. They were interpolated to 4×4×4 wavevectors, with the long-ranged forces of the Born charges. A mode's diffusivity sums its couplings to the others by the heat flux, and we gave that sum's delta function a Gaussian's standard deviation of 1.1 meV, which is four spacings of the lower half of the modes. The modes have Bose–Einstein statistics, and the structure is frozen at every temperature. Anharmonicity, the long free paths of sound waves, any electrons' heat and a film's interfaces are left out.", "known_error": "It usually reads low, and it failed its check on films. For about 55 bulk oxide glasses at room temperature, it gave a median 0.8 of the measured value, and 0.65 to 1.1 for eight in ten. About a quarter of those were measured as diffusivities, which we multiplied by our own heat capacities. For 19 oxide and nitride films the median was 0.8 too, but that range was 0.5 to 1.6, and it predicted the changes between one laboratory's films no better than assuming none. In–Zn and In–Ga–Zn oxides read 0.45 to 0.75, and no oxide of Hf or Zr could be checked. Other temperatures are nearly unchecked, and the cold values can be much lower still, as Si₃N₄'s was at 100 K.", "at_300_k_w_per_m_k": 0.706, "along_x_y_and_z_at_300_k_w_per_m_k": [0.694, 0.743, 0.681], "by_temperature_w_per_m_k": {"100 K": 0.352, "150 K": 0.48, "200 K": 0.579, "250 K": 0.653, "300 K": 0.706, "400 K": 0.772, "500 K": 0.809, "600 K": 0.831}}, "dielectric_response": {"method": "Perturbation theory in r²SCAN+rVV10 by our DFT code, on a shifted 2×2×2 mesh, with the ions' part from the harmonic modes at Γ. One soft mode can dominate that part in a cell.", "known_error": "These weren't themselves checked against measurements. In 356 oxide cells both constants were a median 2% above those of a method in VASP, whose static constant erred by about 25% against measured oxides. That one was 1.6 to 1.8 times too high for five of nine films with much La or Zr, and only 0.4 to 0.6 of the four highest measured constants, those of Nb₂O₅, SrTa₂O₆, LaLuO₃ and a bismuth borate.", "electronic_dielectric_constant": 4.4, "static_dielectric_constant": 20.4, "mean_born_charges_e": {"Hf": 4.95, "O": -2.51, "Pb": 3.18, "Si": 3.6}}, "run_times": ["r²SCAN+rVV10 relaxation, perturbation theory with a field and Allen–Feldman sums in our DFT code (100 atoms): 906 s on 16 vCPUs (AMD EPYC)."]}